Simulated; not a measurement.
{"formula": "Rh2GeSi", "space_group": "P2_1/m", "property": "Bader charges", "method": {"name": "r²SCAN, with Bader's analysis of the density", "program": "our DFT code", "known_error": "In our tests on over 100 crystals, our DFT code's and VASP's mean charges of an element differed by 0.01 e in the median, and by about 0.3 e at most, in perchlorates, where our DFT code's match a calculation with all the electrons."}, "notes": ["Sites are numbered by element in the order of the structure's list, and are given only where an element's atoms differ by 0.05 e or more.", "A Bader charge is not an oxidation state: in a salt it's usually smaller, and in an alloy it also counts how the atoms share the space.", "Our own script averages the atoms' charges, and gives any maximum of the density on a bond between two like atoms of a non-metal or metalloid to those atoms.", "Electrons between the atoms, as in an electride, count as an atom's unless the density has a maximum there."], "values": {"mean_charges_e": {"Rh": -0.62, "Ge": 0.37, "Si": 0.87}, "charges_of_unlike_sites_e": {"Rh1": -0.71, "Rh2": -0.53}, "mean_basin_volumes_Å3": {"Rh": 16.6, "Ge": 13.5, "Si": 10.8}}, "structure": {"cell": {"a": 5.598, "b": 3.181, "c": 6.45, "beta": 90.29}, "sites": [["Rh", "2e", 0.0011, 0.25, 0.2142], ["Rh", "2e", 0.5043, 0.25, 0.3068], ["Ge", "2e", 0.6897, 0.25, 0.9402], ["Si", "2e", 0.1869, 0.25, 0.5593]], "relaxed_in": "r²SCAN", "starting_structure": "a calculated one from the Open Quantum Materials Database"}, "ground_state": {"method": "r²SCAN", "program": "our DFT code", "energy_above_hull_meV_per_atom": 6, "magnetic_order": "none"}, "notes_on_the_results": {"notes": ["The remaining notes are on the crystal's structure and ground state.", "The crystal lies 6 meV per atom above another structure of this formula, one from OQMD in space group P2_1/c."]}, "run_times": {"this_property": ["Our DFT code, r²SCAN single point with Bader charges (8 atoms, 756 k-points): 17 s on 16 vCPUs (AMD EPYC)."]}}